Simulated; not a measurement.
{"material": "amorphous Si₅₆Al₄₄ oxide", "nominal_atomic_percent": {"Al": 15.83, "O": 64.03, "Si": 20.14}, "how_its_cells_were_made": "The learned potential PET-MAD-S 1.6 cooled 6 melts of about 101 atoms (starting temperature 3900 to 4300 K) at 86 to 95 K/ps, with its pressure corrected to DFT's, to 45% of their starting temperature, and then to 300 K in a few ps. VASP, in r²SCAN+rVV10 without spin, then relaxed each glass's atoms and volume at 0 K. Springs kept the hot anions from pairing. So fast a quench leaves more disorder than a real glass has, and the composition may really crystallise or unmix.", "cells": 6, "density": {"method": "The volume that VASP's r²SCAN+rVV10 gave after the learned potential's quench.", "known_error": "It was 4% from the measured density (root mean square) in 45 oxide glasses and dense films.", "g_per_cm3": 2.53}, "thermal_conductivity": {"method": "Calculated by the harmonic theory of Allen and Feldman, in r²SCAN+rVV10 without spin, by our plane-wave PAW DFT code. That relaxed each cell's atoms again at its volume, to 0.003 eV/Å, and found its force constants by perturbation theory, at 500 eV and Γ. They were interpolated to 4×4×4 wavevectors, with the long-ranged forces of the Born charges. A mode's diffusivity sums its couplings to the others by the heat flux, and we gave that sum's delta function a Gaussian's standard deviation of 1.4 to 1.5 meV, which is four spacings of the lower half of the modes. The modes have Bose–Einstein statistics, and the structure is frozen at every temperature. Anharmonicity, the long free paths of sound waves, any electrons' heat and a film's interfaces are left out.", "known_error": "It usually reads low, and it failed its check on films. For about 55 bulk oxide glasses at room temperature, it gave a median 0.8 of the measured value, and 0.65 to 1.1 for eight in ten. About a quarter of those were measured as diffusivities, which we multiplied by our own heat capacities. For 19 oxide and nitride films the median was 0.8 too, but that range was 0.5 to 1.6, and it predicted the changes between one laboratory's films no better than assuming none. In–Zn and In–Ga–Zn oxides read 0.45 to 0.75, and no oxide of Hf or Zr could be checked. Other temperatures are nearly unchecked, and the cold values can be much lower still, as Si₃N₄'s was at 100 K.", "numerical_tests": "In tests on three to fourteen oxide cells each, other k-points, a higher cutoff or HSE06 moved the value at 300 K by under 2%. Twice the atoms moved Al₂O₃'s by 2%, and SiO₂'s by −1 ± 8%. VASP's force constants, with our own sum, agreed within 3% in two cells.", "at_300_k_w_per_m_k": 0.985, "its_standard_error_over_the_cells": 0.03, "by_cell_at_300_k_w_per_m_k": {"1": 1.12, "2": 0.933, "3": 0.907, "4": 0.975, "5": 0.978, "6": 0.995}, "thermal_diffusivity_at_300_k_mm2_per_s": 0.513, "by_temperature_w_per_m_k": {"100 K": 0.456, "150 K": 0.657, "200 K": 0.801, "250 K": 0.906, "300 K": 0.985, "400 K": 1.09, "500 K": 1.16, "600 K": 1.2}}, "minimum_thermal_conductivity": {"method": "Cahill and Pohl's formula, for comparison, with the speeds of sound from Voigt's averages of VASP's r²SCAN+rVV10 elastic constants. For those a learned potential proposed how the ions follow a strain.", "known_error": "For about 75 oxides and nitrides, the value at 300 K was a median 1.0 times the measured one, and 0.7 to 1.6 for eight in ten. Such cells' Young's moduli average about a fifth under the measured ones, so the speeds are probably a tenth low.", "longitudinal_and_transverse_speeds_km_per_s": [6.37, 3.7], "at_300_k_w_per_m_k": 1.2, "at_high_temperature_w_per_m_k": 1.4}, "thermodynamics": {"method": "Our harmonic sums over the same r²SCAN+rVV10 modes of our DFT code, at constant volume.", "known_error": "They weren't checked against measurements. They leave out anharmonicity, expansion, the glass transition and the configurational entropy.", "heat_capacity_j_per_g_k": {"100 K": 0.257, "150 K": 0.415, "200 K": 0.551, "250 K": 0.664, "300 K": 0.758, "400 K": 0.897, "500 K": 0.988, "600 K": 1.05}, "vibrational_entropy_at_300_k_j_per_k_and_mole_of_atoms": 14.0, "zero_point_energy_mev_per_atom": 99.0}, "vibrations": {"method": "Our sums over the same harmonic r²SCAN+rVV10 modes and Allen–Feldman diffusivities of our DFT code, with the cells pooled. A participation ratio is 1 where all atoms share a mode's energy equally.", "known_error": "They weren't checked against measurements. In four cells of various glasses, VASP's wavenumbers agreed within about 5 cm⁻¹ (root mean square). So small a cell describes the lowest band poorly, and overstates a localised mode's participation ratio.", "columns": ["per cent of the modes", "their mean diffusivity in mm²/s", "per cent of the conductivity at 300 K", "their mean participation ratio at Γ", "per cent of the infrared intensity at Γ, by the Born charges of every cell"], "by_wavenumber_per_cm": {"0 to 100": [4.7, 0.966, 14.3, 0.47, 0.2], "100 to 200": [12.1, 0.726, 26.7, 0.5, 0.9], "200 to 300": [12.9, 0.596, 21.8, 0.48, 2.5], "300 to 400": [13.3, 0.454, 15.3, 0.47, 6.0], "400 to 500": [11.1, 0.363, 8.9, 0.46, 9.2], "500 to 600": [8.0, 0.321, 4.8, 0.36, 7.2], "600 to 700": [7.1, 0.323, 3.4, 0.34, 7.8], "700 to 800": [7.8, 0.261, 2.5, 0.28, 8.8], "800 to 900": [5.3, 0.158, 0.8, 0.16, 10.7], "900 to 1000": [4.1, 0.095, 0.3, 0.09, 10.2], "1000 to 1100": [7.1, 0.169, 0.6, 0.16, 22.3], "1100 to 1200": [5.3, 0.27, 0.6, 0.15, 12.0], "1200 to 1300": [1.2, 0.173, 0.1, 0.05, 2.2]}}, "dielectric_response": {"method": "Perturbation theory in r²SCAN+rVV10 by our DFT code, on a shifted 2×2×2 mesh, with the ions' part from the harmonic modes at Γ. One soft mode can dominate that part in a cell, so these are medians over every cell.", "known_error": "These weren't themselves checked against measurements. In 356 oxide cells both constants were a median 2% above those of a method in VASP, whose static constant erred by about 25% against measured oxides. That one was 1.6 to 1.8 times too high for five of nine films with much La or Zr, and only 0.4 to 0.6 of the four highest measured constants, those of Nb₂O₅, SrTa₂O₆, LaLuO₃ and a bismuth borate.", "electronic_dielectric_constant": 2.4, "static_dielectric_constant": 5.37, "mean_born_charges_e": {"Al": 2.69, "O": -1.67, "Si": 3.18}}, "run_times": ["r²SCAN+rVV10 relaxation, perturbation theory with a field and Allen–Feldman sums in our DFT code, 6 runs (100 to 103 atoms): 321 to 488 s each on 16 vCPUs (AMD EPYC)."]}